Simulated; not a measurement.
{"formula": "In12Ga4Rh2O15", "space_group": "Pmn2_1", "property": "relaxed structure and formation energy", "method": {"name": "r²SCAN", "program": "dft", "known_error": "On oxides and halides in our tests, it missed measured formation enthalpies by 0.07 eV per atom and volumes by 1% on average. Its competing phases and elements may have used any of our builds. Put on one zero, their energies agreed within 0.13 meV per atom in nine of ten, but about one magnetic run in fifty ended in another state."}, "notes": ["A learned potential took the relaxation's first steps, and DFT finished it. No distortion of lower symmetry was looked for, except any that an order of spins or orbitals brings, so the crystal may be unstable against one.", "The hull is built from a list of measured and predicted phases of these elements, in the same method. Most of those were relaxed by a learned potential and then loosely by DFT, which in a few left the potential's cell as it was.", "In our tests the cohesive energies of 22 transition metals missed by 0.4 eV per atom on average, and a compound carries its elements' errors in proportion.", "A label such as In1 counts that element's sites, in the structure's order.", "Our list of phases has no other structure of this formula, so none was compared.", "The gap of an oxide of Zn, Cd, In or tetravalent Sn in r²SCAN is often half the real one."], "values": {"formation_energy_eV_per_atom": -1.576, "energy_above_hull_meV_per_atom": 0, "cohesive_energy_eV_per_atom": 4.41, "band_gap_eV": 1.95, "gap_is_direct": false, "least_direct_gap_eV": 2.01, "density_g_per_cm3": 7.06, "volume_Å3_per_atom": 14.99, "magnetic_order": "none", "dimensions_of_bonding": 3, "is_polar": true, "nearest_neighbours_Å": {"Ga–O": 1.81, "In–O": 2.13, "In–Rh": 2.57}, "neighbours": {"In1 and In3": "4 O at 2.17 to 2.39 Å and 1 Rh at 2.63 to 2.64 Å [InO₄, all to one side, with angles of 75, 76, 112 and 126°]", "In2": "2 Rh at 2.61 and 2.71 Å, 2 O at 2.94 Å and 4 In (2 at 3.14 and 2 at 3.21 Å) [2 more O at 3.24 Å]", "In4": "2 O at 2.50 Å, 2 Rh at 2.73 and 2.86 Å and 2 In at 3.14 Å", "In5": "4 O at 2.18 to 2.39 Å and 1 Rh at 2.62 Å [InO₄, all to one side, with angles of 73 to 139°]", "In6": "4 O at 2.15 to 2.29 Å, 1 Rh at 2.57 Å and 1 In at 3.14 Å [InO₄, all to one side, with angles of 73 to 127°]", "In7": "4 O at 2.14 to 2.36 Å, 1 Rh at 2.61 Å and 1 In at 3.21 Å [InO₄, all to one side, with angles of 71 to 126°]", "In8": "3 O (1 at 2.13, 1 at 2.18 and 1 at 2.19 Å), 1 Rh at 2.58 Å and 1 In at 3.14 Å [InO₃, with angles of 81, 82 and 103°]", "Ga1": "5 O at 1.81 to 2.06 Å [GaO₅ square pyramid]", "Ga2, Ga3 and Ga4": "4 O at 1.84 to 1.91 Å [GaO₄ tetrahedron, angles 100 to 121°]", "Rh1 and Rh2": "7 In at 2.57 to 2.86 Å", "O1": "1 Ga at 1.81 Å and 2 In at 2.20 Å", "O2, O3, O5, O7, O9 and O10": "1 Ga at 1.84 to 1.91 Å and 3 In at 2.17 to 2.39 Å", "O4": "2 Ga at 1.84 and 2.06 Å (116° apart) and 2 In at 2.27 Å", "O6": "2 Ga at 1.85 and 2.01 Å (133° apart) and 2 In at 2.36 Å", "O8": "1 Ga at 1.85 Å and 3 In (1 at 2.13, 1 at 2.18 and 1 at 2.94 Å)", "O11": "1 Ga at 1.92 Å and 3 In (1 at 2.14, 1 at 2.15 and 1 at 2.50 Å)"}, "shortest_distances_of_other_pairs_Å": {"In–Ga": 3.22, "Ga–Ga": 3.3}, "lowest_mixture_of_other_formulas": [{"formula": "InGaO3", "space_group": "P6_3/mmc", "share_of_atoms": 0.606, "formation_energy_eV_per_atom": -1.971, "structure_is_from": "the Materials Project"}, {"formula": "RhIn3", "space_group": "P4_2/mnm", "share_of_atoms": 0.242, "formation_energy_eV_per_atom": -0.392, "structure_is_from": "the Materials Project"}, {"formula": "In2O3", "space_group": "Ia-3", "share_of_atoms": 0.151, "formation_energy_eV_per_atom": -1.851, "structure_is_from": "the Materials Project"}], "energy_above_that_mixture_meV_per_atom": -6}, "structure": {"cell": {"a": 7.455, "b": 6.765, "c": 19.618}, "sites": [["In", "2a", 0, 0.0064, 0], ["In", "2a", 0, 0.2915, 0.2355], ["In", "2a", 0, 0.4789, 0.4837], ["In", "2a", 0, 0.8023, 0.252], ["In", "4b", 0.2293, 0.2246, 0.6209], ["In", "4b", 0.2352, 0.277, 0.8733], ["In", "4b", 0.2421, 0.7678, 0.865], ["In", "4b", 0.2504, 0.269, 0.1068], ["Ga", "2a", 0, 0.034, 0.7639], ["Ga", "2a", 0, 0.5155, 0.7371], ["Ga", "2a", 0, 0.5244, 0.9922], ["Ga", "2a", 0, 0.9866, 0.4912], ["Rh", "2a", 0, 0.0186, 0.1344], ["Rh", "2a", 0, 0.4896, 0.3498], ["O", "2a", 0, 0.0886, 0.6734], ["O", "2a", 0, 0.2137, 0.546], ["O", "2a", 0, 0.2891, 0.941], ["O", "2a", 0, 0.3184, 0.8014], ["O", "2a", 0, 0.7427, 0.933], ["O", "2a", 0, 0.7452, 0.7882], ["O", "2a", 0, 0.7588, 0.5487], ["O", "4b", 0.1908, 0.4998, 0.6768], ["O", "4b", 0.214, 0.522, 0.039], ["O", "4b", 0.2161, 0.9847, 0.4452], ["O", "4b", 0.2344, 0.0306, 0.8042]], "relaxed_in": "r²SCAN", "before_relaxation": {"source": "a guess, made by putting other elements into another crystal's structure, and relaxing or resizing it with learned potentials", "space_group": "Pmn2_1", "cell": {"a": 7.465, "b": 6.77, "c": 19.655}, "sites": [["In", "2a", 0, 0.0061, 0], ["In", "2a", 0, 0.3013, 0.2348], ["In", "2a", 0, 0.4763, 0.485], ["In", "2a", 0, 0.8101, 0.2534], ["In", "4b", 0.2303, 0.2262, 0.6222], ["In", "4b", 0.2351, 0.2763, 0.8744], ["In", "4b", 0.2419, 0.7688, 0.8646], ["In", "4b", 0.2495, 0.2702, 0.1069], ["Ga", "2a", 0, 0.0364, 0.7648], ["Ga", "2a", 0, 0.5155, 0.7371], ["Ga", "2a", 0, 0.5266, 0.9925], ["Ga", "2a", 0, 0.9856, 0.4922], ["Rh", "2a", 0, 0.0185, 0.1329], ["Rh", "2a", 0, 0.4884, 0.3526], ["O", "2a", 0, 0.0968, 0.675], ["O", "2a", 0, 0.2119, 0.5469], ["O", "2a", 0, 0.2901, 0.9422], ["O", "2a", 0, 0.3195, 0.8023], ["O", "2a", 0, 0.7435, 0.933], ["O", "2a", 0, 0.7476, 0.7876], ["O", "2a", 0, 0.7576, 0.5495], ["O", "4b", 0.1931, 0.5015, 0.6782], ["O", "4b", 0.2134, 0.5248, 0.0397], ["O", "4b", 0.2156, 0.9841, 0.4458], ["O", "4b", 0.2362, 0.0315, 0.8039]]}}, "notes_on_the_results": {"notes": ["Through its 2 to 4 O, each In shares edges with 0 to 4 In and 0 to 1 Ga, and corners with 0 to 4 In (In–O–In 75 to 126°) and 2 to 4 Ga. Through its 5 O, Ga1 shares edges with 4 In, and corners with 4 In and 2 Ga (Ga–O–Ga 116 to 133°). Through its 4 O, Ga2 shares corners with 10 In and 2 Ga (Ga–O–Ga 116 to 133°). Through their 4 O, Ga3 and Ga4 each share corners with 12 In. That count leaves out Rh.", "The formation energy is relative to tetragonal In, α-Ga, fcc Rh and O₂ molecules.", "The relaxed crystal is itself among the listed phases, one built by analogy with a form of In₁₂Ga₄Ir₂O₁₅.", "No moments survive from a start with parallel spins.", "The band gap is indirect, from a point near k = (0.31, 0.02, 0) to Γ. At their nearest, the two edges' k-points lie 0.26 Å⁻¹ apart. The least direct gap lies at Γ. Here k is in the reciprocal axes of the conventional cell."]}, "run_times": {"relaxation_and_ground_state": ["The learned potential PET-MAD, first guess at the structure, which DFT may not use (66 atoms): 29 s on 4 vCPUs (Intel Xeon).", "r²SCAN single point, 2 runs (66 atoms): 49 s (12 k-points, spin-polarised) and 57 s (36 k-points) on 16 vCPUs (Intel Xeon).", "r²SCAN relaxation (66 atoms, 12 k-points, 7 steps): 30 s on 16 vCPUs (AMD EPYC).", "r²SCAN single point with band energies, 3 runs (66 atoms, 12 k-points): from 79 s (bands at 16 k-points) to 2.2 min (bands at 34 k-points) on 16 vCPUs (Intel Xeon), summing to 5.3 min.", "Together these used 2.0 vCPU-hours."]}}